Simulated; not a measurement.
{"formula": "TlCuCoCl4", "space_group": "I-4", "property": "band gap", "method": {"name": "HSE06, without phonons or spin–orbit coupling, but for the values that name the coupling", "program": "dft", "known_error": "In our tests on 44 magnetic insulators of 3d metals, HSE06 missed the measured gap, mostly an edge of absorption, by 0.7 eV on average, and was usually too wide."}, "notes": ["The least direct gap is taken within one spin.", "HSE06's band edges were sought on its k-mesh, at points where the ground state's bands lie at or near their edges, and where its own levels pointed to a narrower gap. So a place that symmetry doesn't fix is usually taken from those bands, and is only rough.", "Excitations within a partly filled d shell can absorb light far below this gap.", "That is with the moments along c, and is only an estimate, since a magnet's band edges may be other states in the two methods.", "Coordinates of k are in the reciprocal axes of the conventional cell.", "The remaining notes are on the crystal's structure and ground state.", "r²SCAN binds monovalent Cu in halides too weakly against divalent Cu and the metal, by 0.3 to 0.5 eV for each Cu atom in our tests against measurement. So it makes the real CuCl, CuBr and CuI unstable, and halides with less Cu too stable.", "r²SCAN+U+rVV10 can choose the wrong magnetic order, or give one to a crystal that really has none."], "values": {"band_gap_eV": 2.91, "gap_type": "indirect", "valence_top_at": "zone-boundary point k = (0, 0, 1)", "conduction_bottom_at": "near k = (0.66, 0.21, 0.01)", "least_direct_gap_eV": 2.95, "least_direct_gap_at": "zone-boundary point k = (0, 0, 1)", "band_gap_with_spin_orbit_eV": 2.89, "sizes_of_the_largest_moments_within_atomic_spheres_μB": {"Co": 2.61}}, "structure": {"cell": {"a": 6.891, "c": 7.815}, "sites": [["Tl", "2a", 0, 0, 0], ["Cu", "2b", 0, 0, 0.5], ["Co", "2c", 0, 0.5, 0.25], ["Cl", "8g", 0.1667, 0.2362, 0.3535]], "relaxed_in": "r²SCAN+U+rVV10 (U = 2.3 eV on Co)", "starting_structure": "a calculated one from the Alexandria database"}, "ground_state": {"method": "r²SCAN+U+rVV10", "program": "dft", "energy_above_hull_meV_per_atom": 77, "band_gap_eV": 1.4, "band_gap_with_spin_orbit_eV": 1.37, "magnetic_order": "ferromagnetic"}, "notes_on_the_results": {"notes": ["Both edges belong to the minority spin.", "The gap with spin–orbit coupling is HSE06's, less the 0.02 eV that the coupling takes from the gap in r²SCAN+U+rVV10 on this structure."]}, "run_times": {"this_property": ["HSE06 single point with band energies (7 atoms, 45 k-points, bands at 5 k-points, spin-polarised): 51 s on 16 vCPUs (Intel Xeon)."]}}